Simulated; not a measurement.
{"property": "formation energy and charge levels of a defect in a 2D semiconductor or insulator", "host": "monolayer h-BN (honeycomb)", "formula": "BN", "defect": "Ta on a site of B", "symbol": "Ta_B", "series": ["Atoms on a site of B, in monolayer h-BN, with what is put in changing", "Monolayers with Ta on the site of a cation, with the host changing"], "method": "Plane-wave PAW DFT in our DFT code, on a free-standing monolayer that repeats only in its plane, with no symmetry and no vibrations. r²SCAN+rVV10 made 70 rough relaxations in a cell of 50 sites at one k-point, from different sites, remade bonds, random moves and net spins, and from the lowest neutral shapes among 120 relaxations in the learned potential PET-MAD and in another. r²SCAN+rVV10 relaxed the lowest few at each charge in the main cell of 162 sites at Γ, and HSE06, which has no dispersion here, relaxed the lowest few of those, and each charge's shape at the next. r²SCAN+rVV10 also tried HSE06's lowest. rev-vdW-DF2 relaxed only r²SCAN+rVV10's lowest, or failing that HSE06's. Each of these three functionals has its own lattice, which is held. Forces were brought under 0.025 eV/Å. The charges from −2 to +2 were tried. The screened hybrid is a single point on HSE06's structure. It is r²SCAN with a share of exact exchange that follows the sheet's calculated screening, from 18% at short range to 100% at long range. Spin–orbit coupling is only in the values that name it, which are single points with any moment along the normal. Each listed charge's lowest state in the main cell was tested by our DFT code's search for lower electronic states. A charged cell is corrected to a lone defect by our own form of the dielectric-slab correction (after Komsa and others, Phys. Rev. X 4, 031044), with r²SCAN+rVV10's static polarisabilities and the far atoms' potentials.", "lab_check_and_known_error": "This kind missed its lab check for levels, sites and ionisation energies, and passed it for the type of doping. The levels were measured by tunnelling in Mo and W dichalcogenides on substrates, while these sheets are free, and are themselves uncertain by 0.1 to 0.35 eV. With spin–orbit shifts added, HSE06's one-electron levels missed 21 measured depths by 0.30 eV on average (14% of the gap, against a mark of 10%), mostly by being shallower, and ordered 87% of clearly different pairs rightly. Its charge transition levels missed 12 by 0.29 eV (15%), the screened hybrid's by 0.27 (14%), and both ordered only 55% rightly. HSE06 had the measured type of doping in 24 of 26 cases, and the site, shape or spin in 10 of 14, some of them measured on thicker crystals, and two hosts' ionisation energies missed by 3% on average. Before doubtful measurements were set aside those were 25 of 29, 10 of 15 and, for three hosts, 6%. No formation energy was checked against a measurement. In r²SCAN+rVV10, and mostly in Mo and W dichalcogenides, a cell about twice as large moved formation energies and levels by 0.02 eV on average (under 1% of the mean energy or gap), though a shallow carrier's can move by 0.2. In that functional VASP repeated 49 formation energies to 0.02 eV on average (0.7% of their mean size), and 99 levels to under 0.01 eV (0.3% of the gap). In 59 cases from across this kind, a search with three times the starts found an HSE06 state that was over 0.1 eV lower (4% of a typical gap) at 10 of 195 charges, by up to 0.85 eV, though at none in a Mo or W dichalcogenide.", "definitions": "A defect counts as named while its guests stay near their sites and no other atom leaves its own by most of a bond. Other defects of the same atoms, such as swaps, weren't searched in full. Charge transition levels are thermodynamic, between the lowest shapes and spins found at each charge, and include the weakly screened energy of charging a sheet in vacuum. Of the band gaps, only the screened hybrid's and G₀W₀'s have that energy too, so a level just beyond another method's edge (a negative depth) can be inside a free sheet's gap. The screened hybrid's depths can be a few tenths of an eV too large, as its gap is mostly wider than G₀W₀'s and lacks spin–orbit coupling. A substrate or a dielectric would narrow the gap, and make donors and acceptors shallower. A carrier spreads over the cell if its mean weight on the outer half of the atoms is over 60% of that on all. A charge that is only such a carrier isn't counted, and a method that doesn't hold a charge has no value for its levels. A defect that is positive at mid-gap acts as a donor, and one that is negative as an acceptor, while a neutral one may still be a deep trap. There two charges are given where a level lies within 0.1 eV, and a neutral defect's spread carrier counts as given up. The screening length is 2π times the in-plane polarisability. One-electron levels are Kohn–Sham eigenvalues above that method's valence band, aligned by the far atoms with no charge correction. They're among the ten bands on either side of the last filled one, less those that spread over the cell. Without spin or spin–orbit coupling each holds two electrons. HSE06's solid reservoirs have r²SCAN+rVV10's cells, which are scaled to its own minimum unless they hold layers, chains or molecules. In a limit that is rich in one of the host's elements, the monolayer sets the other's, and no further compound is considered. A method in which the monolayer is unstable against its elements has no such limits. Heights count from the bent sheet, and nearest atoms are in Å from the defect's middle, with z along the normal. Moments are Hirshfeld's. A small v is a vacancy.", "notes": ["The bottom of this sheet's conduction band is a weakly bound state near the vacuum level, so depths from it are less sure.", "Ta_B(+2) bends or strains the whole cell, so its energy depends on the cell's size.", "Ta_B(+1) bends or strains the whole cell, so its energy depends on the cell's size.", "Ta_B(-1) bends or strains the whole cell, so its energy depends on the cell's size.", "At the charge -2, HSE06 didn't hold a further electron at the defect."], "host_values": {"lattice_constants_Å": {"HSE06": [2.495], "r²SCAN+rVV10": [2.499], "rev-vdW-DF2": [2.509]}, "bonds_in_HSE06_Å": {"B–N": [1.44]}, "band_gap_eV": {"HSE06": 5.67, "screened hybrid": 7.72, "r²SCAN+rVV10": 5.21, "rev-vdW-DF2": 4.36, "r²SCAN+rVV10 with spin–orbit coupling": 5.21, "G₀W₀ from r²SCAN, on HSE06's structure": 7.34}, "valence_band_from_the_vacuum_eV": {"HSE06": -6.57, "screened hybrid": -7.85, "r²SCAN+rVV10": -6.04, "rev-vdW-DF2": -5.97, "r²SCAN+rVV10 with spin–orbit coupling": -6.04}, "static_screening_length_in_r²SCAN+rVV10_Å": 8.6, "formation_energy_eV_per_formula_unit": {"HSE06": -2.67, "r²SCAN+rVV10": -2.69, "rev-vdW-DF2": -2.55}}, "formation_energy_when_neutral_eV": {"caution": "Some of these results are doubtful; see the notes after them.", "from bcc Ta and α-B": {"HSE06": 6.43, "r²SCAN+rVV10": 6.47, "rev-vdW-DF2": 6.52}, "on the two limits": "They are lower bounds, since a guest's own compounds with the host's elements may form first, which can raise them by several eV.", "B-rich, with Ta from bcc Ta": {"HSE06": 6.43, "r²SCAN+rVV10": 6.47, "rev-vdW-DF2": 6.52}, "N-rich, with Ta from bcc Ta": {"HSE06": 3.76, "r²SCAN+rVV10": 3.78, "rev-vdW-DF2": 3.97}, "notes_on_the_results": {"caution": ["The defect bends or strains the whole cell, so its energies depend on the cell's size, and a substrate would change them."]}}, "charge_with_the_Fermi_level_at_mid_gap": {"HSE06": "0", "screened hybrid": "0", "r²SCAN+rVV10": "0", "rev-vdW-DF2": "0"}, "charges_stable_within_the_gap": {"HSE06": [1, 0, -1], "screened hybrid": [1, 0, -1]}, "charge_transition_levels": [{"transition": "(+2/+1)", "from_the_vacuum_eV": {"HSE06": -7.92, "screened hybrid": -8.17, "r²SCAN+rVV10": -7.84, "rev-vdW-DF2": -7.68, "r²SCAN+rVV10 with spin–orbit coupling": -7.87}, "above_the_valence_band_eV": {"HSE06": -1.35, "screened hybrid": -0.33, "r²SCAN+rVV10": -1.79, "rev-vdW-DF2": -1.7, "r²SCAN+rVV10 with spin–orbit coupling": -1.82}, "below_the_conduction_band_eV": {"HSE06": 7.02, "screened hybrid": 8.05, "r²SCAN+rVV10": 7.0, "rev-vdW-DF2": 6.07, "r²SCAN+rVV10 with spin–orbit coupling": 7.03}}, {"transition": "(+1/0)", "from_the_vacuum_eV": {"HSE06": -4.17, "screened hybrid": -4.27, "r²SCAN+rVV10": -4.09, "rev-vdW-DF2": -4.19, "r²SCAN+rVV10 with spin–orbit coupling": -4.09}, "above_the_valence_band_eV": {"HSE06": 2.39, "screened hybrid": 3.57, "r²SCAN+rVV10": 1.95, "rev-vdW-DF2": 1.79, "r²SCAN+rVV10 with spin–orbit coupling": 1.95}, "below_the_conduction_band_eV": {"HSE06": 3.27, "screened hybrid": 4.15, "r²SCAN+rVV10": 3.25, "rev-vdW-DF2": 2.58, "r²SCAN+rVV10 with spin–orbit coupling": 3.26}}, {"transition": "(0/-1)", "caution": "Some of these results are doubtful; see the notes after them.", "from_the_vacuum_eV": {"HSE06": -1.49, "screened hybrid": -1.56, "r²SCAN+rVV10": -1.5, "rev-vdW-DF2": -1.69, "r²SCAN+rVV10 with spin–orbit coupling": -1.49}, "above_the_valence_band_eV": {"HSE06": 5.08, "screened hybrid": 6.28, "r²SCAN+rVV10": 4.54, "rev-vdW-DF2": 4.28, "r²SCAN+rVV10 with spin–orbit coupling": 4.55}, "below_the_conduction_band_eV": {"HSE06": 0.59, "screened hybrid": 1.44, "r²SCAN+rVV10": 0.66, "rev-vdW-DF2": 0.08, "r²SCAN+rVV10 with spin–orbit coupling": 0.65}, "notes_on_the_results": {"caution": ["In rev-vdW-DF2 electrons reach far into the cell's vacuum, so that state may not be bound."]}}], "agreement_of_the_methods": "HSE06, r²SCAN+rVV10 and rev-vdW-DF2 agree on the sign of the formation energy from the elements, and span 0.09 eV, or 1% of the largest. HSE06, screened hybrid, r²SCAN+rVV10 and rev-vdW-DF2 agree on its charge at mid-gap. From the vacuum, the 4 functionals' (+2/+1) levels span 0.49 eV, or 9% of HSE06's gap. From the vacuum, the 4 functionals' (+1/0) levels span 0.18 eV, or 3% of HSE06's gap. From the vacuum, the 4 functionals' (0/-1) levels span 0.20 eV, or 4% of HSE06's gap.", "states": [{"charge": 2, "method": "HSE06", "net_spin_μB": 0, "structure": "One Ta lies 1.14 Å along the normal from a site of B, with 3 N at 1.85 Å and 6 B at 2.89 Å. The sheet bends by 0.8 Å across the cell.", "Bader_charges_e": ["Ta +2.44"], "one_electron_levels_in_the_gap_eV": {"HSE06": ["0.80: empty, 79% on Ta, 17% on N", "1.72 (×2): empty, 60% on Ta, 27% on N, 13% on B", "3.15 (×2): empty, 54% on Ta, 33% on N, 13% on B", "3.45: empty, 48% on Ta, 33% on N, 19% on B", "4.76: empty, 73% on B, 27% on N", "4.98 (×2): empty, 68% on B, 29% on N", "5.51: empty, 75% on B, 24% on N"], "r²SCAN+rVV10 with spin–orbit coupling": ["0.19 (×2): empty", "0.91 (×2): empty", "1.08 (×2): empty", "2.38 (×2): empty", "2.66 (×2): empty", "2.83 (×2): empty", "4.04 (×2): empty", "4.26 (×4): empty", "4.77 (×2): empty"]}, "charge_correction_eV": 3.79, "nearest_atoms": ["Ta 0.00 0.00 1.92", "N 0.00 1.61 1.02", "N 1.39 -0.81 1.02", "N -1.39 -0.81 1.02", "B -1.30 2.24 0.65", "B 1.29 -2.25 0.65", "B 2.60 0.01 0.66", "B 1.30 2.24 0.65", "B -2.60 0.01 0.66", "B -1.29 -2.25 0.65", "N 0.00 -2.89 0.61", "N 2.50 1.45 0.61", "N -2.50 1.45 0.61"]}, {"charge": 1, "method": "HSE06", "net_spin_μB": 1, "structure": "One Ta lies 1.12 Å along the normal from a site of B, with 3 N at 1.87 Å and 6 B at 2.87 Å. The sheet bends by 0.9 Å across the cell.", "largest_moments_μB": ["Ta 0.92"], "Bader_charges_e": ["Ta +2.08"], "one_electron_levels_in_the_gap_eV": {"HSE06": ["0.92: up, filled, 78% on Ta, 19% on N", "3.28 (×2): up, empty, 60% on Ta, 24% on N, 16% on B", "4.53 (×2): up, empty, 49% on Ta, 33% on N, 18% on B", "4.76: up, empty, 44% on Ta, 32% on N, 24% on B", "5.44: up, empty, 75% on B, 25% on N", "3.56 (×2): down, empty, 59% on Ta, 23% on N, 18% on B", "3.62: down, empty, 76% on Ta, 18% on N, 6% on B", "4.82 (×2): down, empty, 44% on Ta, 34% on N, 22% on B", "5.18: down, empty, 35% on N, 33% on B, 32% on Ta", "5.45: down, empty, 75% on B, 24% on N"], "r²SCAN+rVV10 with spin–orbit coupling": ["0.83: filled", "2.37: empty", "2.42: empty", "2.61: empty", "2.79: empty", "2.98: empty", "3.69: empty", "3.88: empty", "3.94: empty", "4.09: empty", "4.20: empty", "4.45: empty", "4.69 (×2): empty", "4.98 (×2): empty", "5.02 (×2): empty", "5.11 (×2): empty"]}, "charge_correction_eV": 0.91, "nearest_atoms": ["Ta 0.00 0.00 1.99", "N 0.00 1.67 1.14", "N 1.45 -0.83 1.15", "N -1.45 -0.83 1.13", "B -1.29 2.25 0.76", "B 1.29 2.25 0.76", "B -2.60 -0.01 0.74", "B -1.30 -2.24 0.75", "B 1.31 -2.24 0.76", "B 2.60 -0.01 0.76", "N -2.51 1.45 0.69", "N 0.00 -2.89 0.71", "N 2.51 1.45 0.71"]}, {"charge": 0, "method": "HSE06", "net_spin_μB": 2, "structure": "One Ta lies 1.29 Å along the normal from a site of B, with 3 N at 1.94 (×2) and 1.97 Å and 6 B at 2.89 (×2) and 2.94 (×4) Å. The sheet bends by 1.0 Å across the cell.", "largest_moments_μB": ["Ta 1.73"], "Bader_charges_e": ["Ta +1.64"], "one_electron_levels_in_the_gap_eV": {"HSE06": ["2.58: up, filled, 84% on Ta, 13% on N", "2.91: up, filled, 66% on Ta, 22% on N, 11% on B", "4.57: up, empty, 64% on Ta, 21% on N, 15% on B", "5.33: up, empty, 43% on Ta, 31% on N, 26% on B", "5.42: up, empty, 46% on Ta, 31% on N, 24% on B", "5.51: up, empty, 44% on Ta, 31% on N, 24% on B", "5.14: down, empty, 59% on Ta, 21% on N, 19% on B", "5.22: down, empty, 64% on Ta, 23% on N, 13% on B"], "r²SCAN+rVV10 with spin–orbit coupling": ["2.39: filled", "2.94: filled", "3.61: empty", "4.21: empty", "4.41: empty", "4.56: empty", "4.71: empty", "4.81: empty", "4.92: empty", "5.08: empty", "5.15: empty"]}, "nearest_atoms": ["Ta 0.01 0.01 2.17", "N -0.03 1.68 1.20", "N 1.42 -0.86 1.17", "N -1.41 -0.82 1.10", "B -2.55 -0.02 0.75", "B -1.30 -2.21 0.74", "B 2.54 -0.04 0.78", "B 1.24 2.23 0.79", "B 1.29 -2.24 0.77", "B -1.29 2.24 0.78", "N 2.48 1.43 0.73", "N -2.51 1.45 0.71", "N -0.01 -2.90 0.70"]}, {"charge": -1, "method": "HSE06", "net_spin_μB": 3, "structure": "One Ta lies 1.47 Å along the normal from a site of B, with 3 N at 2.03 Å and 6 B at 2.98 Å. The sheet bends by 1.0 Å across the cell.", "largest_moments_μB": ["Ta 2.54", "N 0.06", "N 0.06", "N 0.06"], "Bader_charges_e": ["Ta +1.11"], "one_electron_levels_in_the_gap_eV": {"HSE06": ["0.10: up, filled, 85% on N, 11% on B", "0.45 (×2): up, filled, 81% on N, 14% on B, 6% on Ta", "4.05: up, filled, 84% on Ta, 12% on N", "4.23 (×2): up, filled, 71% on Ta, 19% on N, 10% on B", "0.15: down, filled, 86% on N, 11% on B", "0.55 (×2): down, filled, 82% on N, 15% on B"], "r²SCAN+rVV10 with spin–orbit coupling": ["0.08: filled", "0.13: filled", "0.43 (×2): filled", "0.54 (×2): filled", "3.75: filled", "4.07: filled", "4.22: filled"]}, "charge_correction_eV": 1.01, "nearest_atoms": ["Ta 0.00 0.00 2.35", "N 0.00 1.64 1.15", "N 1.42 -0.82 1.15", "N -1.42 -0.82 1.15", "B 1.29 -2.18 0.77", "B 2.53 -0.03 0.77", "B 1.24 2.21 0.77", "B -1.29 -2.18 0.77", "B -1.24 2.21 0.77", "B -2.53 -0.03 0.77", "N 2.50 1.44 0.72", "N 0.00 -2.89 0.71", "N -2.50 1.44 0.72"]}], "run_times": ["r²SCAN+rVV10 single point in our DFT code (50 atoms): 9 s on 4 vCPUs (AMD EPYC).", "r²SCAN+rVV10 rough relaxations of the search, up to eight in turn, in our DFT code, 16 runs (50 atoms): 46 to 4,934 s each on 4 vCPUs (AMD EPYC, Intel Xeon).", "relaxations with a learned potential, and not DFT (50 atoms): 11 s on one shared H100.", "relaxations with the learned potential PET-MAD, and not DFT (50 atoms): 172 s on 16 vCPUs (AMD EPYC).", "r²SCAN+rVV10 single point in our DFT code, 6 runs (162 atoms): 28 to 236 s each on 16 vCPUs (AMD EPYC, AMD EPYC 9755).", "r²SCAN+rVV10 relaxation in our DFT code, 6 runs (162 atoms): 73 to 1,972 s each on 16 vCPUs (AMD EPYC, Intel Xeon).", "HSE06 single point in our DFT code (162 atoms): 16 s on one H200.", "HSE06 relaxation in our DFT code, 4 runs (162 atoms): 13 to 24 s each on one H200.", "HSE06 relaxation in our DFT code (162 atoms): 2,629 s on 16 vCPUs (Intel Xeon).", "HSE06 search for a lower electronic state in our DFT code, 4 runs (162 atoms): 988 to 5,038 s each on 16 vCPUs (AMD EPYC, AMD EPYC 9755, Intel Xeon).", "r²SCAN+rVV10 search for a lower electronic state in our DFT code, 4 runs (162 atoms): 201 to 323 s each on 16 vCPUs (AMD EPYC, AMD EPYC 9755, Intel Xeon).", "screened hybrid single point in our DFT code (162 atoms): 33 s on one H200.", "screened hybrid single point with a search for a lower electronic state in our DFT code, 2 runs (162 atoms): 840 to 5,351 s each on 16 vCPUs (AMD EPYC, AMD EPYC 9755).", "rev-vdW-DF2 single point in our DFT code (162 atoms): 27 s on 16 vCPUs (AMD EPYC).", "rev-vdW-DF2 relaxation with a search for a lower electronic state in our DFT code, 4 runs (162 atoms): 189 to 544 s each on 16 vCPUs (AMD EPYC 9755, AMD EPYC 9R45, Intel Xeon).", "r²SCAN+rVV10 spin–orbit single point in our DFT code (162 atoms): 14 s on one H200.", "r²SCAN+rVV10 spin–orbit single point with a search for a lower electronic state in our DFT code, 4 runs (162 atoms): 144 to 630 s each on 32 vCPUs (AMD EPYC, Intel Xeon).", "screened hybrid single point with a search for a lower electronic state in our DFT code (162 atoms): 7,042 s on 32 vCPUs (Intel Xeon).", "screened hybrid single point with a search for a lower electronic state in our DFT code, in which at least one calculation stopped for want of memory (162 atoms): 5,824 s on 16 vCPUs (Intel Xeon).", "screened hybrid single point with a search for a lower electronic state in our DFT code (162 atoms): 1,552 s on 60 vCPUs (AMD EPYC)."]}